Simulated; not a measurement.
{"material": "amorphous Sb₂₉Ge₁₇Te₅₄", "family": "selector and phase-change alloys", "design": {"base": "Te", "second": "Ge", "second_percent": 17, "third": "Sb", "third_percent": 29, "fourth": null, "fourth_percent": 0}, "nominal_atomic_percent": {"Ge": 17.0, "Sb": 29.0, "Te": 54.0}, "method": "One cell of this glass, which learned potentials quenched from the melt and DFT then relaxed. One cell's values scatter about the glass's. The melts were cooled under a load, which was chosen to bring six trial glasses near their measured densities. So fast a quench leaves more disorder than a real glass has, and the composition may really crystallise or unmix. VASP then calculated the cells in r²SCAN+rVV10 at one k-point, without spin. A cell counts as relaxed if no force is over 0.15 eV/Å. A learned potential proposes how the ions follow a strain or a field, and directions in which it slides are pinned. That can leave one cell's modulus a fifth too high. The moduli are Voigt's averages, an upper bound. Neighbours are counted within 0.4 Å of the sum of their covalent radii but not across four-membered rings, and their means are over the atoms. The mean bond length averages each kind of bond's median. The formation energy is from the elements' crystals and molecules, whose runs had their own cutoff and k-meshes, with no correction. The electrons' responses are plain r²SCAN's. The spectrum is of independent electrons on a finer mesh, with the empty bands raised by HSE06's shift. Tauc's line is fitted where α is 100,000 to 400,000 per cm. The index is at 1550 nm, from that spectrum alone. The index leaves out the defects' absorption, below the Tauc gap or under 0.25 eV in r²SCAN. A nearly gapless cell's index can be a fifth from the others'.", "check_against_measurements": {"summary": "Against measurements on chalcogenide films and glasses, this method's mean error, and its root-mean-square error in a change, were: density 3% low and 4% (32 cases, and 1 with no value); Young's modulus 14% low and 20% (32 cases); index 7% high and 11% (18 cases); dielectric constant κ 4% high and 24% (8 cases, and 2 with no value); Tauc gap 22% low and 29% (27 cases). Over amorphous materials of all sorts, they were 1% high and 2% for 50 bond lengths, and 1% high and 13% for 53 coordination numbers. Between like materials the Tauc gap did no better than predicting no change. There were too few cases to judge dielectric constant κ. No formation energy or thermal conductivity was compared.", "properties": {"density": {"bar": "met", "least_change_taken_as_resolved": "10%"}, "Young's modulus": {"bar": "missed, with an error in a change of 20%, against a bar of 13% and 44% for predicting no change", "least_change_taken_as_resolved": "22%"}, "refractive index": {"bar": "missed, with an error in a change of 11%, against a bar of 3.5% and 22% for predicting no change", "least_change_taken_as_resolved": "13%"}, "mean bond length": {"bar": "missed, with an error in a change of 2.7% among films, against a bar of 2% and 22% for predicting no change", "least_change_taken_as_resolved": "4%"}, "mean coordination number": {"bar": "missed, with an error in a change of 13% (15% among films), against a bar of 10% and 69% for predicting no change", "least_change_taken_as_resolved": "17%"}}, "failed": {"Tauc gap, between like materials": "an error in a change of 29%, against a bar of 9% and 24% for predicting no change"}}, "atoms_in_the_cell": {"Ge": 17, "Sb": 28, "Te": 53}, "density_g_per_cm3": 5.756, "youngs_modulus_gpa": 23.079, "mean_coordination": 2.714, "mean_bond_length_angstrom": 2.839, "formation_energy_ev_per_atom": 0.021, "bulk_modulus_gpa": 19.75, "shear_modulus_gpa": 8.841, "failures": [], "structure_from_the_learned_potential": {"cubic_cell_side_angstrom": 14.725, "positions_angstrom": {"Ge": [[3.912, 7.98, 4.353], [3.172, 13.086, 9.016], [2.029, 2.796, 10.266], [10.724, 0.213, 11.007], [0.757, 6.435, 8.498], [14.485, 9.914, 4.191], [3.296, 1.209, 6.308], [10.054, 14.207, 4.095], [8.774, 3.614, 10.988], [10.41, 11.432, 7.951], [11.126, 10.842, 5.664], [10.956, 7.04, 6.54], [3.19, 10.807, 6.387], [10.22, 4.586, 3.921], [6.88, 14.609, 13.36], [6.717, 5.001, 11.466], [1.431, 9.654, 10.853]], "Sb": [[1.346, 2.715, 2.968], [2.333, 4.879, 4.631], [2.57, 12.676, 2.764], [8.771, 4.234, 1.691], [1.582, 1.171, 12.443], [13.723, 7.176, 12.793], [6.666, 14.324, 3.287], [5.182, 4.137, 4.381], [7.119, 11.794, 9.915], [7.082, 11.361, 5.754], [14.012, 2.003, 13.913], [12.281, 2.909, 4.519], [2.993, 5.964, 12.09], [10.751, 3.183, 7.873], [9.703, 8.065, 0.742], [4.633, 5.22, 8.221], [6.799, 10.599, 13.919], [13.586, 14.129, 3.906], [9.899, 12.759, 0.62], [3.48, 1.27, 0.082], [14.082, 6.543, 4.267], [0.021, 13.73, 11.261], [11.09, 10.529, 11.555], [5.511, 6.819, 13.366], [12.478, 3.531, 11.831], [13.941, 11.53, 0.6], [4.959, 4.973, 0.809], [3.862, 12.951, 11.739]], "Te": [[1.89, 4.13, 7.468], [4.938, 13.146, 14.627], [8.983, 9.27, 5.342], [4.89, 8.967, 0.493], [0.327, 1.518, 5.304], [7.091, 6.421, 9.325], [10.604, 5.253, 9.841], [4.84, 10.348, 11.43], [9.077, 12.662, 12.536], [1.122, 11.653, 12.802], [8.286, 0.388, 1.033], [11.746, 14.489, 6.187], [4.791, 10.358, 3.83], [8.612, 8.429, 12.914], [7.343, 6.645, 2.041], [5.839, 2.442, 13.764], [12.239, 11.387, 3.02], [4.501, 13.488, 6.694], [8.928, 4.907, 6.17], [1.6, 7.924, 13.589], [5.787, 10.112, 7.915], [1.9, 8.296, 5.953], [1.016, 12.209, 5.141], [10.683, 5.437, 0.006], [13.54, 8.747, 10.454], [13.128, 5.208, 6.61], [6.015, 14.419, 10.451], [0.716, 14.3, 1.335], [12.821, 1.681, 9.766], [3.133, 7.478, 9.622], [13.04, 9.293, 6.575], [8.489, 13.182, 7.677], [4.764, 3.364, 10.443], [8.608, 1.756, 9.103], [1.284, 11.266, 8.552], [9.927, 2.213, 12.908], [8.227, 1.316, 4.863], [12.117, 12.469, 9.645], [9.508, 9.446, 9.487], [5.631, 2.785, 6.803], [2.217, 3.963, 14.686], [1.531, 10.275, 1.646], [11.635, 1.012, 2.386], [12.623, 14.3, 13.157], [13.697, 4.317, 2.41], [2.966, 6.682, 2.271], [0.193, 4.927, 10.805], [4.329, 1.258, 3.156], [5.796, 6.767, 5.642], [8.194, 10.887, 1.766], [12.739, 8.839, 0.276], [11.225, 7.06, 3.762], [1.793, 0.582, 8.604]]}}, "structure_relaxed_by_dft": {"cubic_cell_side_angstrom": 14.874, "positions_angstrom": {"Ge": [[3.804, 8.132, 4.569], [3.499, 13.162, 8.977], [2.029, 2.755, 10.161], [10.809, 0.302, 11.077], [0.699, 6.405, 8.643], [14.462, 9.927, 4.219], [3.135, 1.254, 6.403], [10.131, 14.279, 4.088], [8.858, 3.692, 11.149], [10.545, 11.68, 7.835], [11.121, 10.647, 5.667], [11.11, 7.058, 6.617], [2.968, 10.908, 6.555], [10.376, 4.68, 3.928], [7.259, 14.771, 13.294], [6.728, 5.06, 11.644], [1.892, 9.744, 11.015]], "Sb": [[1.387, 2.759, 3.041], [2.397, 4.936, 4.685], [2.521, 12.75, 3.062], [9.029, 4.224, 1.634], [1.656, 1.164, 12.437], [13.753, 7.286, 13.126], [6.631, 14.429, 3.163], [5.279, 4.394, 4.435], [7.218, 11.75, 9.951], [6.96, 11.535, 5.791], [14.396, 2.091, 14.016], [12.385, 2.979, 4.569], [2.913, 6.016, 12.393], [10.72, 3.286, 7.915], [10.025, 8.114, 0.594], [4.766, 5.113, 8.394], [6.941, 10.629, 14.059], [13.684, 14.305, 4.042], [10.006, 12.912, 0.579], [3.733, 1.45, 0.12], [14.282, 6.602, 4.413], [14.789, 14.017, 11.323], [11.646, 10.516, 11.209], [5.425, 7.039, 13.43], [12.687, 3.585, 11.876], [14.277, 12.245, 0.484], [5.114, 5.172, 0.728], [3.935, 13.084, 12.017]], "Te": [[1.851, 4.074, 7.678], [5.225, 13.341, 14.605], [8.881, 9.339, 5.313], [4.984, 9.03, 0.57], [0.308, 1.514, 5.393], [7.195, 6.349, 9.41], [10.745, 5.297, 9.966], [4.683, 10.432, 11.526], [9.105, 12.77, 12.746], [0.95, 11.892, 12.996], [8.438, 0.366, 1.04], [11.749, 14.668, 6.23], [4.795, 10.446, 3.901], [8.84, 8.55, 12.962], [7.479, 6.527, 1.941], [6.117, 2.828, 14.251], [12.147, 11.399, 3.385], [4.363, 13.636, 6.364], [8.985, 4.926, 6.15], [1.499, 7.948, 13.901], [5.673, 10.291, 7.994], [1.811, 8.342, 6.236], [0.791, 12.212, 5.306], [10.969, 5.462, 14.866], [13.72, 8.609, 10.591], [13.247, 5.204, 6.712], [6.108, 14.367, 10.568], [0.836, 14.576, 1.51], [12.945, 1.684, 9.837], [3.046, 7.469, 9.862], [13.072, 9.256, 6.719], [8.498, 13.288, 7.803], [4.736, 3.297, 10.653], [8.64, 1.834, 9.25], [1.418, 11.345, 8.807], [10.093, 2.197, 12.992], [8.173, 1.1, 4.91], [12.447, 12.566, 9.351], [9.819, 9.553, 9.247], [5.735, 2.903, 6.785], [2.141, 3.898, 0.093], [1.326, 10.518, 1.741], [11.736, 1.007, 2.445], [12.766, 14.53, 13.257], [13.886, 4.324, 2.504], [2.793, 6.869, 2.52], [0.248, 4.91, 10.991], [4.425, 1.385, 3.024], [5.759, 6.905, 5.798], [8.267, 10.98, 1.696], [12.746, 9.227, 0.1], [11.441, 7.143, 3.829], [1.792, 0.37, 8.613]]}}, "run_times": ["melt and quench on a learned NEP in LAMMPS, and an anneal on PET-MAD-S 1.6, 6 runs (98 to 102 atoms): 837 to 1,395 s each on 4 vCPUs (AMD EPYC).", "r²SCAN+rVV10 relaxation in VASP, 6 runs (98 to 102 atoms): 565 to 3,253 s each on 16 vCPUs (AMD EPYC, Intel Xeon).", "r²SCAN response to a field in VASP, with no result, 3 runs: 112 to 162 s each on 16 vCPUs (AMD EPYC).", "r²SCAN+rVV10 elastic constants in VASP, 6 runs (98 to 102 atoms): 1,382 to 2,054 s each on 16 vCPUs (AMD EPYC, Intel Xeon).", "HSE06 levels in VASP, 4 runs (98 to 102 atoms): 149 to 273 s each on 16 vCPUs (AMD EPYC, Intel Xeon).", "r²SCAN optical spectrum in VASP, 4 runs (98 to 102 atoms): 439 to 691 s each on 16 vCPUs (AMD EPYC, Intel Xeon).", "r²SCAN response to a field in VASP (98 atoms): 8,065 s on 16 vCPUs (AMD EPYC).", "r²SCAN+rVV10 force constants in VASP (98 atoms): 618 s on 16 vCPUs (AMD EPYC)."]}